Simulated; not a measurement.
{"formula": "KH2PO4", "space_group": "P2_1/c", "property": "orbital make-up of the electronic states", "method": {"name": "r²SCAN, with Löwdin's projections of the states", "program": "our DFT code", "known_error": "In our tests on 61 crystals, our DFT code and VASP agreed within 0.05 eV on a centre and 1 point on a share nine times in ten, but another choice of orbitals often changes a share by 10 to 60% of itself, and typically moves a centre by 0.1 eV, or by 0.3 for an early metal's d and 0.7 for a metal's p."}, "notes": ["Our DFT code projects the states on free atoms' orbitals, made orthogonal by Löwdin's method, and our own script averages over energy, so counts and shares are approximate.", "A shell's centre is the mean energy of the middle 80% of its filled states, over all its element's atoms, and its marks are the means around their 10% and 90% points. Its count includes its share of the bonds, so a formally empty shell has one too.", "What a shell has below the lowest energy that is counted, as in the 2s bands of N, O and F, is left out, so its count can be short.", "Energies are from the valence-band top, and states are counted down to −12 eV, or −17 for K 3p. A shell may have gaps between its marks, so its centre is a mean and needn't be a level. Weight in a distant band can pull a mark far out, and the centre too.", "The shares of the highest filled and the lowest empty state are means over any states that are degenerate with them. Those within 0.3 eV can differ, since a flatter band nearby can outweigh that state.", "The remaining notes are on the crystal's structure and ground state.", "The gap in r²SCAN is typically 20 to 30% too narrow, by our tests."], "caution": "Some of these results are doubtful; see the notes after them.", "structure": {"cell": {"a": 6.169, "b": 4.479, "c": 13.956, "beta": 92.02}, "sites": [["K", "4e", 0.2339, -0.0076, 0.3709], ["H", "2a", 0, 0, 0], ["H", "2b", 0.5, 0, 0], ["H", "4e", 0.2637, 0.4828, 0.188], ["P", "4e", 0.2603, 0.0224, 0.1256], ["O", "4e", 0.103, 0.1683, 0.0506], ["O", "4e", 0.154, 0.7179, 0.6839], ["O", "4e", 0.3434, 0.2181, 0.6938], ["O", "4e", 0.4611, 0.6032, 0.5764]], "relaxed_in": "r²SCAN", "starting_structure": "a calculated one from the Materials Project"}, "values": {"filled_shells": {"K 3p": {"electrons_per_atom": 6.0, "centre_eV": -10.71, "lower_mark_eV": -10.8, "upper_mark_eV": -10.6}, "H 1s": {"electrons_per_atom": 0.4, "centre_eV": -7.33, "lower_mark_eV": -8.9, "upper_mark_eV": -3.9}, "P 3p": {"electrons_per_atom": 1.1, "centre_eV": -4.85, "lower_mark_eV": -7.6, "upper_mark_eV": -2.3}, "O 2p": {"electrons_per_atom": 5.1, "centre_eV": -2.53, "lower_mark_eV": -7.0, "upper_mark_eV": -0.2}}, "shares_within_0.3_eV_of_the_valence_band_top_percent": {"O 2p": 98, "the rest": 1}, "shares_within_0.3_eV_of_the_conduction_band_bottom_percent": {"H 1s": 4, "O 2p": 2, "the rest": 93}, "shares_of_the_highest_filled_state_percent": {"O 2p": 99, "the rest": 1}, "shares_of_the_lowest_empty_state_percent": {"H 1s": 4, "O 2p": 1, "the rest": 95}}, "ground_state": {"method": "r²SCAN", "program": "our DFT code", "energy_above_hull_meV_per_atom": 12, "magnetic_order": "none"}, "notes_on_the_results": {"notes": ["The highest energy at which K 3p holds most of the states is −10.63 eV, and the next band begins 1.35 eV above that.", "The rest of the states lies in shells that aren't named, such as most elements' outer s, or in no orbital, as between the atoms. At the conduction-band bottom it is so large that the named shells are a poor description. Most metals' empty p shells aren't projected on, so their neighbours' counts and shares take in part of that weight.", "The remaining notes are on the crystal's structure and ground state.", "The crystal lies 12 meV per atom above another structure of this formula, a measured one (COD 1008175) in space group Fdd2."]}, "run_times": {"this_property": ["Our DFT code, r²SCAN single point with density of states (32 atoms, 72 k-points, 468-point k-mesh for the density of states): 46 s on 16 vCPUs (AMD EPYC)."]}}